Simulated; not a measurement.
{"formula": "ZnTe", "space_group": "F-43m", "property": "the elastic constants, and the bulk, shear and Young's moduli", "method": {"name": "small strains, starting from the crystal as relaxed in revPBE", "program": "our DFT code", "run_in": "revPBE", "as_run": ["Our DFT code strained the relaxed crystal, in revPBE."], "in_general": "The cell is strained slightly along each independent direction, its atoms are relaxed, and the elastic constants are read from the stresses, in the ground state's own method and magnetic order. The moduli are Hill's means for a dense polycrystal at 0 K. They say how a perfect crystal gives at first, and nothing of when it yields or breaks. Our DFT code, VASP or ABINIT gives the forces and stresses, and our own scripts fit the constants to them. Outside our DFT code they also relax the atoms, and they correct VASP's stress for its cutoff."}, "notes": ["Our DFT code strained the relaxed crystal, in revPBE."], "values": {"bulk_modulus_in_GPa": 39, "shear_modulus_in_GPa": 22, "Young's_modulus_in_GPa": 55}, "structure": {"cell": {"a": 6.242}, "sites": [["Zn", "4a", 0, 0, 0], ["Te", "4c", 0.25, 0.25, 0.25]], "relaxed_in": "revPBE", "starting_structure": "a measured one from the Crystallography Open Database"}, "notes_on_the_results": {"notes": ["Elastic constants in GPa (atoms relaxed under strains of about 1%): C₁₁ = 58.5, C₁₂ = 29.6, C₄₄ = 28.3.", "A polycrystal, by Hill's mean: bulk modulus 39.2 GPa, shear modulus 21.6 GPa, Young's modulus 54.8 GPa, Poisson's ratio 0.27."]}, "run_times": {"this_calculation": ["Our DFT code, revPBE relaxation in a fixed cell for the elastic constants, 2 runs (2 atoms, 7×7×7 k-mesh, 3 steps): 5 s each on 4 vCPUs (Intel Xeon)."]}}